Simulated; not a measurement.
{"material": "amorphous Ta₅₄Hf₃₈Al₈ oxide", "family": "amorphous high-κ oxides", "design": {"base": "Ta", "second": "Al", "second_percent": 8, "third": "Hf", "third_percent": 38, "fourth": null, "fourth_percent": 0, "nitrogen": 0}, "nominal_atomic_percent": {"Al": 2.48, "Hf": 11.76, "O": 69.04, "Ta": 16.72}, "method": "One cell of this glass, which learned potentials quenched from the melt and DFT then relaxed. One cell's values scatter about the glass's. Springs kept the hot anions from pairing. So fast a quench leaves more disorder than a real glass has, and the composition may really crystallise or unmix. VASP then calculated the cells in r²SCAN+rVV10 at one k-point, without spin. A cell counts as relaxed if no force is over 0.15 eV/Å. A learned potential proposes how the ions follow a strain or a field, and directions in which it slides are pinned. That can leave one cell's modulus a fifth too high. The moduli are Voigt's averages, an upper bound. Neighbours are counted within 1.32 times the cation's usual distance to its three nearest anions, and their means are over the cations. The mean bond length averages each kind of bond's median. The formation energy is from the elements' crystals and molecules, whose runs had their own cutoff and k-meshes, with no correction. The electrons' responses are plain r²SCAN's. The spectrum is of independent electrons on a finer mesh, with the empty bands raised by HSE06's shift. Tauc's line is fitted where α is 30,000 to 200,000 per cm, and no gap is given where it ends well below the cells' lowest transitions. The index is at 633 nm, from ε∞ in a finite field, with that spectrum's dispersion.", "check_against_measurements": {"summary": "Against measurements on dense films and bulk glasses of oxides and oxynitrides, this method's mean error, and its root-mean-square error in a change, were: density 1% low and 5% (45 cases); Young's modulus 18% low and 21% (29 cases); index 1% high and 3% (34 cases); dielectric constant κ 3% low and 37% (76 cases); Tauc gap 13% low and 23% (31 cases, and 1 with no value). Over amorphous materials of all sorts, they were 1% high and 2% for 50 bond lengths, and 1% high and 13% for 53 coordination numbers. No formation energy or thermal conductivity was compared.", "properties": {"density": {"bar": "met", "least_change_taken_as_resolved": "12%"}, "Young's modulus": {"bar": "missed, with an error in a change of 21% (23% among films), against a bar of 11% and 64% for predicting no change", "least_change_taken_as_resolved": "26%"}, "refractive index": {"bar": "missed, with an error in a change of 4.1% among films, against a bar of 3.5% and 19% for predicting no change", "least_change_taken_as_resolved": "7%"}, "dielectric constant κ": {"bar": "missed, with an error in a change of 37% (45% among films), against a bar of 15% and 90% for predicting no change", "least_change_taken_as_resolved": "57%"}, "Tauc gap": {"bar": "missed, with an error in a change of 23%, against a bar of 9% and 39% for predicting no change", "least_change_taken_as_resolved": "26%"}, "mean bond length": {"bar": "missed, with an error in a change of 2.7% among films, against a bar of 2% and 22% for predicting no change", "least_change_taken_as_resolved": "4%"}, "mean coordination number": {"bar": "missed, with an error in a change of 13% (15% among films), against a bar of 10% and 69% for predicting no change", "least_change_taken_as_resolved": "17%"}}}, "atoms_in_the_cell": {"Al": 2, "Hf": 12, "O": 67, "Ta": 16}, "density_g_per_cm3": 8.132, "youngs_modulus_gpa": 100.611, "mean_coordination": 5.933, "mean_bond_length_angstrom": 2.02, "formation_energy_ev_per_atom": -3.276, "bulk_modulus_gpa": 71.712, "shear_modulus_gpa": 39.731, "failures": [], "structure_from_the_learned_potential": {"cubic_cell_side_angstrom": 10.947, "positions_angstrom": {"Al": [[9.117, 1.282, 9.732], [3.805, 6.043, 6.532]], "Hf": [[9.536, 9.334, 0.968], [1.193, 9.227, 2.942], [7.562, 8.842, 8.746], [3.62, 0.157, 3.99], [0.582, 4.678, 5.724], [1.283, 3.424, 1.724], [8.653, 4.545, 0.571], [3.198, 10.157, 0.486], [7.87, 6.75, 3.142], [1.688, 1.833, 9.312], [3.913, 5.025, 1.425], [6.294, 8.208, 0.88]], "O": [[10.749, 4.038, 7.668], [5.029, 9.899, 4.78], [8.507, 1.404, 3.86], [1.683, 10.917, 4.064], [4.016, 5.821, 3.25], [6.68, 10.049, 7.155], [7.095, 2.547, 5.929], [1.932, 5.394, 1.351], [9.044, 7.657, 8.224], [6.369, 2.493, 8.785], [4.747, 6.771, 0.61], [9.051, 5.247, 9.741], [8.809, 2.576, 0.053], [1.278, 2.943, 10.8], [1.355, 10.237, 1.298], [10.777, 2.119, 2.205], [7.995, 8.858, 10.711], [1.134, 9.069, 7.652], [5.991, 7.89, 9.688], [7.274, 4.974, 4.458], [9.731, 10.601, 2.729], [3.675, 4.835, 10.248], [5.187, 1.18, 7.013], [5.152, 9.705, 0.597], [3.637, 6.814, 8.11], [10.256, 3.004, 5.421], [5.23, 4.974, 6.559], [6.512, 7.556, 7.231], [5.749, 2.697, 3.39], [2.562, 0.197, 9.837], [2.879, 10.935, 6.446], [9.411, 0.305, 0.326], [10.714, 8.976, 10.24], [5.642, 7.836, 2.911], [8.195, 5.166, 7.199], [8.729, 2.328, 8.176], [2.48, 8.645, 5.074], [0.855, 4.631, 3.639], [2.691, 8.398, 10.402], [10.474, 4.896, 1.263], [0.58, 6.495, 9.062], [5.922, 5.103, 9.192], [10.772, 9.255, 4.711], [3.283, 3.169, 1.928], [1.869, 7.247, 3.211], [6.957, 1.161, 1.53], [7.45, 5.986, 1.343], [5.629, 3.788, 0.718], [9.725, 6.316, 3.494], [7.926, 0.09, 8.966], [0.016, 0.382, 6.02], [10.853, 7.98, 1.811], [4.022, 0.677, 2.132], [3.565, 2.765, 8.495], [7.889, 9.738, 4.868], [10.608, 6.25, 6.339], [10.762, 1.203, 8.937], [3.566, 2.028, 4.881], [7.344, 7.347, 5.012], [4.657, 7.333, 5.482], [3.302, 9.253, 2.687], [8.333, 3.391, 2.419], [4.647, 1.711, 10.716], [8.733, 0.729, 6.373], [1.508, 2.15, 7.195], [2.439, 5.129, 6.067], [8.045, 8.484, 2.177]], "Ta": [[5.006, 3.333, 9.706], [9.864, 5.863, 8.134], [4.704, 6.434, 9.599], [3.438, 1.767, 6.695], [6.325, 8.9, 5.684], [9.066, 1.531, 1.852], [1.343, 9.822, 5.94], [0.408, 6.162, 2.508], [5.324, 1.983, 1.55], [1.14, 8.225, 9.353], [3.906, 7.618, 3.706], [9.417, 10.763, 4.726], [6.831, 5.851, 6.255], [10.306, 2.082, 7.039], [7.11, 1.229, 7.475], [7.372, 3.052, 4.16]]}}, "structure_relaxed_by_dft": {"cubic_cell_side_angstrom": 10.796, "positions_angstrom": {"Al": [[8.891, 1.21, 9.554], [3.753, 5.858, 6.45]], "Hf": [[9.527, 9.143, 0.896], [1.313, 9.168, 2.861], [7.391, 8.736, 8.609], [3.561, 0.387, 4.23], [0.583, 4.414, 5.719], [1.289, 3.294, 1.655], [8.631, 4.5, 0.559], [3.339, 10.076, 0.469], [7.793, 6.648, 3.173], [1.657, 1.539, 9.056], [3.967, 4.875, 1.595], [6.324, 8.019, 0.884]], "O": [[10.418, 4.019, 7.648], [5.012, 9.784, 4.577], [8.348, 1.311, 3.772], [1.645, 0.197, 3.825], [4.038, 5.706, 3.394], [6.319, 9.971, 7.044], [7.027, 2.605, 5.899], [2.012, 5.294, 1.507], [8.943, 7.696, 7.962], [6.061, 2.276, 8.778], [4.77, 6.585, 0.758], [9.083, 5.423, 9.693], [8.718, 2.543, 0.005], [1.346, 2.532, 10.642], [1.455, 10.188, 1.204], [10.635, 2.067, 2.216], [8.002, 8.576, 10.504], [1.26, 8.993, 7.361], [5.869, 7.693, 9.588], [7.147, 4.918, 4.406], [9.619, 10.418, 2.639], [3.489, 4.766, 10.273], [4.93, 1.524, 6.622], [5.281, 9.598, 0.568], [3.436, 6.657, 7.97], [9.748, 3.127, 5.318], [5.129, 4.756, 6.445], [6.345, 7.425, 7.185], [5.722, 2.556, 3.363], [2.338, 10.516, 9.458], [2.689, 0.485, 6.303], [9.307, 0.253, 0.246], [10.753, 8.943, 10.054], [5.714, 7.695, 2.964], [8.159, 5.171, 7.173], [8.391, 2.312, 8.111], [2.657, 9.03, 4.737], [0.906, 4.429, 3.698], [3.005, 8.099, 10.204], [10.452, 4.763, 1.291], [0.711, 6.642, 8.878], [5.596, 4.991, 9.057], [10.698, 9.181, 4.63], [3.277, 3.005, 1.943], [1.838, 7.097, 3.533], [6.903, 1.059, 1.458], [7.369, 5.855, 1.373], [5.534, 3.58, 0.712], [9.639, 6.178, 3.548], [7.692, 0.035, 8.831], [10.736, 0.548, 5.832], [0.068, 7.832, 1.802], [4.025, 0.446, 2.285], [3.342, 2.709, 8.468], [7.759, 9.525, 4.82], [10.762, 6.146, 6.265], [10.518, 1.142, 8.661], [3.337, 2.359, 4.585], [7.278, 7.202, 5.052], [4.487, 7.267, 5.493], [3.257, 8.737, 2.209], [8.25, 3.343, 2.367], [4.281, 1.473, 10.677], [8.504, 0.68, 6.308], [1.293, 2.444, 6.901], [2.614, 4.523, 6.161], [8.06, 8.326, 2.138]], "Ta": [[4.786, 3.299, 9.665], [9.856, 5.972, 8.035], [4.396, 6.435, 9.597], [3.249, 2.513, 6.416], [6.16, 8.735, 5.598], [8.945, 1.454, 1.781], [1.343, 9.98, 5.79], [0.498, 6.043, 2.63], [5.211, 1.773, 1.573], [1.41, 8.356, 9.161], [3.897, 7.562, 3.621], [9.252, 10.576, 4.637], [6.738, 5.717, 6.248], [9.914, 2.147, 6.942], [6.776, 1.234, 7.31], [7.362, 3.024, 4.108]]}}, "run_times": ["melt and quench on the learned potential PET-MAD-S 1.6 (with VASP's single points, to correct its pressure), 6 runs (97 to 103 atoms): 3,102 to 7,349 s each on 4 vCPUs (AMD EPYC, Intel Xeon).", "r²SCAN+rVV10 relaxation in VASP, 6 runs (97 to 103 atoms): 661 to 1,888 s each on 16 vCPUs (AMD EPYC, Intel Xeon).", "r²SCAN response to a field in VASP, 4 runs (97 to 103 atoms): 1,210 to 3,413 s each on 16 vCPUs (AMD EPYC, Intel Xeon).", "r²SCAN+rVV10 force constants in VASP, 4 runs (97 to 103 atoms): 514 to 1,191 s each on 16 vCPUs (AMD EPYC, Intel Xeon).", "r²SCAN+rVV10 elastic constants in VASP, 5 runs (97 to 103 atoms): 893 to 1,641 s each on 16 vCPUs (AMD EPYC, Intel Xeon).", "HSE06 levels in VASP, 4 runs (97 to 103 atoms): 217 to 284 s each on 16 vCPUs (AMD EPYC, Intel Xeon).", "r²SCAN optical spectrum in VASP, 4 runs (97 to 103 atoms): 466 to 1,206 s each on 16 vCPUs (AMD EPYC, Intel Xeon).", "r²SCAN+rVV10 elastic constants in VASP, with no result: 1,254 s on 16 vCPUs (AMD EPYC)."]}